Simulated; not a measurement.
{"formula": "Ca3NiGa2", "space_group": "Pnma", "property": "Bader charges", "method": {"name": "r²SCAN, with Bader's analysis of the density", "program": "our DFT code", "known_error": "In our tests on over 100 crystals, our DFT code's and VASP's mean charges of an element differed by 0.01 e in the median, and by about 0.3 e at most, in perchlorates, where our DFT code's match a calculation with all the electrons."}, "notes": ["Sites are numbered by element in the order of the structure's list, and are given only where an element's atoms differ by 0.05 e or more.", "A Bader charge is not an oxidation state: in a salt it's usually smaller, and in an alloy it also counts how the atoms share the space.", "Our own script averages the atoms' charges, and gives any maximum of the density on a bond between two like atoms of a non-metal or metalloid to those atoms.", "Electrons between the atoms, as in an electride, count as an atom's unless the density has a maximum there."], "structure": {"cell": {"a": 11.828, "b": 4.225, "c": 12.077}, "sites": [["Ca", "4c", 0.0609, 0.25, 0.1207], ["Ca", "4c", 0.2073, 0.25, 0.7973], ["Ca", "4c", 0.3893, 0.25, 0.0554], ["Ni", "4c", 0.123, 0.25, 0.3638], ["Ga", "4c", 0.2882, 0.25, 0.4851], ["Ga", "4c", 0.4596, 0.25, 0.8112]], "relaxed_in": "r²SCAN", "starting_structure": "a calculated one from the Alexandria database"}, "values": {"mean_charges_e": {"Ca": 1.32, "Ni": -1.11, "Ga": -1.42}, "charges_of_unlike_sites_e": {"Ga1": -1.65, "Ga2": -1.18}, "mean_basin_volumes_Å3": {"Ca": 16.4, "Ni": 24.7, "Ga": 38.5}}, "ground_state": {"method": "r²SCAN", "program": "our DFT code", "energy_above_hull_meV_per_atom": 49, "magnetic_order": "none"}, "run_times": {"this_property": ["Our DFT code, r²SCAN single point with Bader charges (24 atoms, 144 k-points): 44 s on 16 vCPUs (Intel Xeon)."]}}